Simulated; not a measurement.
{"formula": "Bi2NiMnO6", "space_group": "P2_1/c", "property": "electronic permittivity and Born charges", "method": {"name": "HSE06 perturbation theory, with the ions held, on the structure from r²SCAN+U (U = 2.4 eV on Ni and 1.7 eV on Mn), in its magnetic order", "program": "dft", "known_error": "In our tests of HSE06 on 15 magnetic insulators, beside four in which it gave no value or didn't finish, the electronic permittivity was typically 6% from the measured one, and no crystal's mean error was much over 10%, except in two compounds of Eu, whose values were 20 and 51% too high."}, "notes": ["The indices and the reflectance, at normal incidence, hold well below the gap and above the vibrations, and the polarisability is by Clausius and Mossotti's relation. A single permittivity is a mean over directions, and the single index and the reflectance follow from the mean electronic permittivity. The principal indices are listed lowest first, and the birefringence is their spread.", "Tensors have x along a and y in the plane of a and b, and a Born tensor is that of the atom at its site's listed position, with a row for each direction of the field. An element's sites are numbered in the structure's order.", "The structure's stability wasn't tested in HSE06.", "The values leave out spin–orbit coupling.", "The remaining notes are on the crystal's structure and ground state.", "In our tests on oxides, the gap in r²SCAN with a U missed measured ones by 0.5 eV on average, and was about as often too wide as too narrow.", "r²SCAN+U can choose the wrong magnetic order, or give one to a crystal that really has none."], "caution": "Some of these results are doubtful; see the notes after them.", "values": {"electronic_permittivity": 7.32, "refractive_index": 2.71, "principal_refractive_indices": [2.665, 2.698, 2.752], "birefringence": 0.087, "reflectance_below_the_gap": 0.212, "electronic_polarisability_Å3_per_formula_unit": 18.8, "electronic_permittivity_tensor": [[7.57, 0, 0.05], [0, 7.1, 0], [0.05, 0, 7.29]], "born_charges_e": [{"site": "Bi", "mean": 5.23, "tensor": [[5.4, 0.58, 0.28], [0.22, 5.04, 0.08], [-0.06, 0.31, 5.25]]}, {"site": "Ni", "mean": 2.55, "tensor": [[2.4, 0.12, -0.09], [-0.05, 2.75, 0.21], [0.07, 0.13, 2.48]]}, {"site": "Mn", "mean": 4.21, "tensor": [[4.55, 0.27, -0.25], [0.79, 3.99, -0.37], [0.29, 0.13, 4.1]]}, {"site": "O1", "mean": -2.91, "tensor": [[-3.34, 0.23, 0.04], [0.2, -2.51, 0.05], [0.01, 0.07, -2.88]]}, {"site": "O2", "mean": -2.93, "tensor": [[-2.68, -0.26, -0.67], [-0.32, -3.53, -0.46], [-0.55, -0.49, -2.57]]}, {"site": "O3", "mean": -2.77, "tensor": [[-2.85, 0.61, 0.52], [0.66, -2.37, 0.32], [0.42, 0.38, -3.1]]}]}, "structure": {"cell": {"a": 5.359, "b": 5.624, "c": 9.371, "beta": 124.77}, "sites": [["Bi", "4e", 0.235, 0.0554, 0.7425], ["Ni", "2a", 0, 0, 0], ["Mn", "2d", 0.5, 0, 0.5], ["O", "4e", 0.1702, 0.1888, 0.4662], ["O", "4e", 0.2586, 0.7198, 0.4525], ["O", "4e", 0.3442, 0.0291, 0.2589]], "relaxed_in": "r²SCAN+U (U = 2.4 eV on Ni and 1.7 eV on Mn)", "starting_structure": "a calculated one from the Materials Project"}, "ground_state": {"method": "r²SCAN+U", "program": "dft", "energy_above_hull_meV_per_atom": 19, "magnetic_order": "ferromagnetic"}, "notes_on_the_results": {"notes": ["Where the gap without exact exchange is narrow or closed, as it is here, HSE06's electronic permittivity can be far off. In our test on PbS, as HSE06 relaxed it, it was 24% too low."]}, "run_times": {"this_property": ["HSE06 single point (20 atoms, 36 k-points, spin-polarised): 54 s on 16 vCPUs (AMD EPYC).", "HSE06 DFPT permittivity and Born charges with their ground state (20 atoms, 36 k-points, further k-points of its own for the field's response, spin-polarised): 7.8 min on 32 vCPUs (AMD EPYC).", "Together these used 4.4 vCPU-hours."]}}